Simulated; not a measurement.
{"formula": "CsCrGeTe3", "space_group": "P2_1/m", "property": "magnetic ordering temperature, exchange couplings and magnons", "method": {"name": "r²SCAN+rVV10 fit to collinear orders' energies, with a classical Monte Carlo", "program": "The DFT code and UppASD 6.0.2", "known_error": "On insulators in our tests, it came within a quarter of the measured ordering temperature for 8 of 17, and was mostly too high."}, "notes": ["These values belong to the calculated collinear order, which may well not be the real one, and another order would have others.", "The couplings are from the energies of collinear orders, with the relaxed crystal held. 12 runs were made, in cells of up to 24 atoms. The k-meshes have 24 to 48 points.", "The Curie–Weiss temperature is much rougher than an ordering temperature, and can have the wrong sign where couplings compete.", "A coupling's neighbours are the number of such pairs that an atom of its first site has, on average.", "The model lacks the coupling between spins two steps apart along a row of neighbours that repeats every 4.08 Å. Where other fits of ours had such a coupling, it made 23 of 149 otherwise stable orders unstable, so a spiral isn't ruled out for the crystal.", "With the same couplings, quantum spins S would have mean-field and Curie–Weiss temperatures (S + 1)/S times as large as these classical ones.", "For Cr, Mn, Fe and Ni, r²SCAN's couplings are about 1.2 to 2.2 times too strong (judging by Alaei et al., arXiv:2504.15764). Classical spins order too low, which partly hides that in the temperature.", "The values leave out spin–orbit coupling.", "The remaining notes are on the crystal's structure and ground state.", "Without a U, the gap in r²SCAN+rVV10 of a compound with moments on an open d shell can be several times too narrow.", "With spin–orbit coupling a gap in r²SCAN+rVV10 is usually too narrow, so it needn't be nearer the real one than the gap without.", "r²SCAN+rVV10 can choose the wrong magnetic order, or give one to a crystal that really has none."], "caution": "Some of these results are doubtful; see the notes after them.", "values": {"curie_temperature_K": 90, "mean_field_temperature_K": 358, "curie_weiss_temperature_K": 358, "model_keeps_the_order": true, "magnon_bandwidth_meV": 94, "mean_spins_with_what_they_induce_μB": {"Cr": 3.0}, "chief_couplings": [{"pair": "Cr–Cr", "distance_Å": 3.98, "neighbours": 2, "J_meV": 24.8}, {"pair": "Cr–Cr", "distance_Å": 4.08, "neighbours": 2, "J_meV": 19.9}, {"pair": "Cr–Cr", "distance_Å": 8.35, "neighbours": 2, "J_meV": 1.5}]}, "structure": {"cell": {"a": 9.442, "b": 4.077, "c": 11.393, "beta": 113.97}, "sites": [["Cs", "2e", 0.2201, 0.25, 0.2659], ["Cr", "2e", 0.6307, 0.25, 0.1567], ["Ge", "2e", 0.1139, 0.25, 0.5477], ["Te", "2e", 0.1502, 0.25, 0.7913], ["Te", "2e", 0.5835, 0.25, 0.9052], ["Te", "2e", 0.6692, 0.25, 0.4156]], "relaxed_in": "r²SCAN+rVV10", "starting_structure": "a calculated one from the Open Quantum Materials Database"}, "ground_state": {"method": "r²SCAN+rVV10", "program": "dft", "energy_above_hull_meV_per_atom": 14, "magnetic_order": "ferromagnetic", "kind_of_order_is_decided_in_this_method": false}, "notes_on_the_results": {"notes": ["They are fitted to E = −Σ J e·e over pairs of unit vectors, so a positive J favours parallel spins. There are 4 couplings, out to 9.3 Å, which take in those of longer bonds. Of the couplings, 1 is too small to tell from none, and taken as none. The fit has no separate term for one bond within that reach, at 7.01 Å, so its coupling is either missing or taken in by others. The fit misses the energies by 0.34 meV per spin, where those energies span 66 meV per spin.", "All of one atom's couplings add up to: Cr +92.4 meV.", "In the model this order is stable against every small turn, so no spiral, canting or other order lies lower.", "In one direction its order has next to no stiffness, since its layers or chains are hardly coupled or since couplings cancel, and a lone layer or chain of such spins never quite orders. So the Monte Carlo's figure is only an estimate: the temperature at which the order spreads across the finite sample that was simulated, or across one of its layers. Whether and where the real crystal orders would depend on its anisotropy and on quantum fluctuations, which are left out.", "The magnons are from linear spin-wave theory without anisotropy, and some spins twist almost freely, at least in one direction, so no stiffness is given for the long waves.", "The remaining notes are on the crystal's structure and ground state.", "The magnetic order is undecided, since the lowest states are too close to rank with confidence.", "The gap depends on the order: in r²SCAN+rVV10 and on the same k-points, another state, with opposed spins and no net moment, has a gap that is 0.07 eV wider."]}, "run_times": {"this_property": ["r²SCAN+rVV10 single point, 12 runs (spin-polarised): from 12 s to 39 s (both of those: 24 atoms, 24 k-points) on 16 vCPUs, summing to 4.6 min.", "UppASD, classical Heisenberg Monte Carlo temperature scan with the model's ground state and spin waves (2 spins and 6 couplings per cell, supercells of some thousands of spins): 13 s on 16 vCPUs (Intel Xeon).", "Together these used 77 vCPU-minutes."]}}